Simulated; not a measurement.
{"formula": "AuSnTe", "space_group": "P2_13", "property": "Mössbauer parameters", "of": {"nucleus": "197Au"}, "method": {"name": "r²SCAN+rVV10", "program": "dft", "known_error": "Those of linear gold(I) were 11 to 38% too small, and those of square-planar gold(III) up to 1.9 mm/s off, most of all where the measured one is near zero."}, "notes": ["Spin–orbit coupling is left out, which can move the gradients at and beside Au, Sn and Te. In our tests it moved some heavy elements' by next to nothing, and Bi's in Bi₂Se₃ by over half."], "caution": "The crystal's structure or ground state is in some doubt; see the notes after the results.", "values": {"sites": {"Au": {"isomer_shift_mm_per_s": null, "quadrupole_splitting_mm_per_s": -0.26, "Vzz_1e21_V_per_m2": -2.43, "asymmetry": 0, "Vzz_axis": "along ⟨111⟩"}}}, "structure": {"cell": {"a": 6.768}, "sites": [["Au", "4a", 0.259, 0.259, 0.259], ["Sn", "4a", 0.8714, 0.8714, 0.8714], ["Te", "4a", 0.6219, 0.6219, 0.6219]], "relaxed_in": "r²SCAN+rVV10", "starting_structure": "a guess, made by putting other elements into another crystal's structure, and relaxing or resizing it with learned potentials"}, "ground_state": {"method": "r²SCAN+rVV10", "program": "dft", "energy_above_hull_meV_per_atom": 0, "magnetic_order": "none"}, "notes_on_the_results": {"notes": ["The parameters are for atoms at rest. Velocities are for the γ ray of 77.3 keV. The splitting has the sign of eQVzz, for the ground level's tabulated quadrupole moment Q of +547 mb (Stone, IAEA, INDC(NDS)-0833, 2021).", "At Au the isomer shift comes out as +2.35 mm/s.", "At Au, a coarser mesh of k-points changes the quadrupole splitting by 0.02 mm/s.", "By Löwdin's projections in the DFT code, Au's d orbitals hold 9.58 electrons, and dxy + dx²−y² − (dxz + dyz)/2 − dz² is −0.02, with z along the axis of Vzz. These counts move charge from anions to cations, so they compare only between sites with like neighbours, and to about 0.03 electron. A positive imbalance makes Vzz more positive, but uneven p orbitals, which aren't counted, often outweigh it.", "The isomer shift is against a source in Pt, from the density at the nucleus by a straight line that is fitted to the measured shifts of 12 sites. It misses those by nearly a fifth of their range, so the shift isn't given as a value.", "The remaining notes are on the crystal's structure and ground state.", "Learned potentials relaxed some other structures of this formula and put them higher, and DFT didn't calculate them, so one may still be lower."]}, "run_times": {"this_property": ["r²SCAN+rVV10 single point with electric field gradients (12 atoms, 686 k-points): 84 s on 4 vCPUs (Intel Xeon).", "r²SCAN+rVV10 single point with electric field gradients on a coarser k-mesh as a check (12 atoms, 432 k-points): 53 s on 4 vCPUs (Intel Xeon).", "r²SCAN+rVV10 single point (12 atoms, 432 k-points): 20 s on 16 vCPUs (Intel Xeon).", "Together these used 14 vCPU-minutes."]}}